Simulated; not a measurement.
{"formula": "Ca2Mg3Ag2", "space_group": "C2/m", "property": "orbital make-up of the electronic states", "method": {"name": "r²SCAN, with Löwdin's projections of the states", "program": "our DFT code", "known_error": "In our tests on 61 crystals, our DFT code and VASP agreed within 0.05 eV on a centre and 1 point on a share nine times in ten, but another choice of orbitals often changes a share by 10 to 60% of itself, and typically moves a centre by 0.1 eV, or by 0.3 for an early metal's d and 0.7 for a metal's p."}, "notes": ["Our DFT code projects the states on free atoms' orbitals, made orthogonal by Löwdin's method, and our own script averages over energy, so counts and shares are approximate.", "A shell's centre is the mean energy of the middle 80% of its filled states, over all its element's atoms, and its marks are the means around their 10% and 90% points. Its count includes its share of the bonds, so a formally empty shell has one too.", "Energies are from the Fermi level, and states are counted down to −12 eV. A shell may have gaps between its marks, so its centre is a mean and needn't be a level. Weight in a distant band can pull a mark far out, and the centre too.", "Densities of states are of both spins, and are converged to about 5%, except beside narrow peaks and in dips. Those at the Fermi level are averaged over about 0.1 eV, so beside a steep edge they take in its tail.", "The empty d shell of Ca is projected on for the shares, and not for the counts.", "The d shell of Ca is wide enough to take in part of the neighbours' states, so its weight at the Fermi level can be too high."], "caution": "Some of these results are doubtful; see the notes after them.", "structure": {"cell": {"a": 10.815, "b": 4.512, "c": 7.769, "beta": 114}, "sites": [["Ca", "4i", 0.3587, 0, 0.2182], ["Mg", "2a", 0, 0, 0], ["Mg", "4i", 0.1358, 0, 0.4391], ["Ag", "4i", 0.3589, 0, 0.7967]], "relaxed_in": "r²SCAN", "starting_structure": "a calculated one from the Alexandria database"}, "values": {"filled_shells": {"Ag 4d": {"electrons_per_atom": 9.9, "centre_eV": -5.27, "lower_mark_eV": -5.6, "upper_mark_eV": -5.0}}, "states_at_the_fermi_level_per_eV_per_atom": 0.46, "mean_states_per_eV_per_atom_in_ranges_from_the_fermi_level": {"−1.5 to 0 eV": 0.42, "−0.3 to 0 eV": 0.48, "0 to 0.3 eV": 0.45, "0 to 1.5 eV": 0.53}, "shares_at_the_fermi_level_percent": {"Ca 3d": 32, "Ag 4d": 1, "the rest": 66}, "states_at_the_fermi_level_per_eV_per_atom_of_its_element": {"Ca 3d": 0.52, "Ag 4d": 0.022}}, "ground_state": {"method": "r²SCAN", "program": "our DFT code", "energy_above_hull_meV_per_atom": 3, "magnetic_order": "none"}, "notes_on_the_results": {"notes": ["Within 1.5 eV of the Fermi level the density of states, per eV and atom and averaged over about 0.1 eV, is highest (0.66) at +0.75 eV. Within 1.5 eV of the Fermi level it is lowest (0.35) at the lower end of that range.", "The rest of the states lies in shells that aren't named, such as most elements' outer s, or in no orbital, as between the atoms. At the Fermi level it is so large that the named shells are a poor description. Most metals' empty p shells aren't projected on, so their neighbours' counts and shares take in part of that weight."]}, "run_times": {"this_property": ["Our DFT code, r²SCAN single point with density of states, 2 runs (7 atoms, 405 k-points, 2,560-point k-mesh for the density of states): 29 to 46 s each on 16 vCPUs (AMD EPYC).", "Of these, the runs added for the analysis of the shells (methods run: r²SCAN) used 7.7 vCPU-minutes.", "Of these, the runs added for the analysis of the Fermi level (methods run: r²SCAN) used 12 vCPU-minutes.", "A calculation may also rest on runs that weren't added for it."]}}